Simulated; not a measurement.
{"fragment": "cyclo[C(CH2CH3)CH2CHCHCHCH]", "formula": "C8H11", "face": "Ru(10-15)", "about": "Part of a network of reactions for the thermal atomic layer deposition of Ru on itself. The slab was cut from the crystal at rev-vdW-DF2's lattice (a = 2.711, c = 4.276 Å), and is 7.2 Å thick, with its lowest 50% of atoms held. It has narrow (0001) terraces, between steps of both close-packed sorts. In rev-vdW-DF2's tests of this slab with Cl, CO and an adatom, a finer k-mesh than the energies' moved an energy of adsorption by up to 0.01 eV (0.6%), a wider cell (where the site was the same) by 0.01 eV (0.6%), and more held layers by 0.13 eV (7.0%), where the percentages are of those energies' mean size.", "method": "Plane-wave PAW DFT. rev-vdW-DF2 made the structures and vibrations, from starts that learned potentials proposed, and r²SCAN+rVV10, optB88-vdW and RPBE are single points on those structures. optB88-vdW is close kin to rev-vdW-DF2, so their agreement shows little, and RPBE has no dispersion, so it binds large fragments too weakly. A star marks what is adsorbed. Each fragment is alone in its cell on a clean face, where a film that grows is crowded and rough. Energies are electronic, with no zero-point energy unless they say so. The slab is Ru80, with its lowest 40 atoms held, in a cell of 1.35 nm² by 25 Å, with a dipole correction. Its k-mesh is 2×2 shifted for structures and 3×3 for energies, which are extrapolated from a Gaussian smearing of 0.2 eV. Each energy had a search for lower electronic states. rev-vdW-DF2's also tested for a magnet, and the other methods have spin only where it found one. Free molecules and solids were relaxed in rev-vdW-DF2 too, in cells and meshes of their own, and each method has one cutoff for them and the slab. Atoms count as bonded within 1.22 times the sum of their covalent radii plus 0.1 Å, and hollows of different stacking aren't told apart. Wavenumbers are with the slab held still, so by the reduced mass the stretch of a bond to one of its atoms is too low, by up to about half where that atom is much the lighter.", "search": "The learned potential PET-MAD relaxed 112 starts, which were made by docking it at random sites. It then tried 96 changes to the lowest. Another learned potential relaxed 144 more starts. DFT relaxed 5 of the proposed structures.", "known_errors": ["Against 9 binding energies of H, O and small molecules on Ru, Rh and Ir, derived from measurements, the mean absolute error was 0.33 eV (29% of the mean size) in rev-vdW-DF2, 0.49 (43%) in r²SCAN+rVV10, 0.33 (29%) in optB88-vdW and 0.29 (25%) in RPBE. In rev-vdW-DF2, all of them were too strong. RPBE's error is mostly that of NH₃ and two alkanes, which it binds too weakly or not at all. In rev-vdW-DF2, 7 differences between them of over 0.2 eV (0.61 on average) were 25% off, and 100% had the right sign. So rev-vdW-DF2 missed our pass mark (0.2 eV and 25%, with differences under 50% off and 85% right in sign). Trends between faces are barely tested. No measured case had a halogen, a precursor or a large ligand, or was on Mo or a compound.", "A random 75 early fragments were searched again, about three times as hard and from another seed. In rev-vdW-DF2 that found a state over 0.1 eV lower (3% of a mean formation energy) in 6 of them, by at most 0.8 eV. The larger ones among them had had about 50 to 65 starts on PET-MAD, where later ones have 112."], "first_starts_that_became_something_else_on_PET-MAD": {"cyclo[C(CH2CH3)CH2CHCCHCH]* + H*": 2, "cyclo[C(CH2CH3)CCHCHCHCH2]* + H*": 2, "cyclo[C(CH2CH3)CH2CHCHCCH]* + H*": 2, "cyclo[C(CHCH3)CH2CHCHCHCH]* + H*": 1, "others": 3}, "formation_energy_eV": {"reaction": "8 CH4(g) → cyclo[C(CH2CH3)CH2CHCHCHCH]* + 10.5 H2(g)", "rev-vdW-DF2": 4.68, "r²SCAN+rVV10": 5.24, "optB88-vdW": 4.74, "RPBE": 7.62, "range": "2.94 eV, 53% of their mean size (0.56 eV without RPBE)", "signs": "agree"}, "in_rev-vdW-DF2": {"bonded": "H to 1 Ru; C to 1 Ru (×5)", "bonds_to_the_slab_Å": {"H3–Ru(s)": [1.96], "C8–Ru(s)": [2.21], "C9–Ru(s)": [2.17], "C11–Ru(s)": [2.41], "C13–Ru(s)": [2.16], "C15–Ru(s)": [2.23]}, "own_bonds_Å": {"C1–C5": 1.52, "C5–C8": 1.52, "C8–C9": 1.44, "C9–C11": 1.45, "C11–C13": 1.42, "C13–C15": 1.43, "C8–C17": 1.52, "C15–C17": 1.51}, "bader_charge_e": -0.28, "bader_charges_e": {"C1": -0.04, "C5": 0.06, "C8": -0.1, "C9": -0.12, "C11": -0.08, "C13": -0.11, "C15": -0.11, "C17": 0.05}, "work_function_eV": {"clean": 4.87, "with_it": 4.13}, "d_band_centre_of_the_bonded_atoms_when_clean_eV": -1.32, "largest_move_of_a_slab_atom_Å": 0.08, "wavenumbers_cm-1": "48 66 93 145 159 219 237 267 330 359 376 413 484 527 537 577 708 753 771 772 823 861 895 921 945 961 979 995 1049 1093 1106 1130 1160 1225 1241 1274 1285 1317 1341 1397 1399 1401 1414 1419 1450 1522 2506 2798 2860 2867 2929 2953 2990 3035 3040 3052 3075", "poses_and_their_eV_above_it_on_the_structures_mesh": [["H to 1 Ru; C to 1 Ru (×5)", 0.0], ["C to 1 Ru (×5)", 0.02], ["H to 1 Ru; C to 1 Ru (×5)", 0.03], ["C to 1 Ru (×4); C to 2 Ru", 0.08]], "structure_Å": "C1 0.00 0.00 2.47; H2 -1.04 -0.26 2.23; H3 0.49 0.63 1.66; H4 -0.04 0.72 3.30; C5 0.89 -1.20 2.78; H6 0.81 -1.43 3.86; H7 1.95 -0.91 2.62; C8 0.62 -2.49 2.03; C9 -0.73 -2.94 1.85; H10 -1.58 -2.28 2.03; C11 -1.03 -4.36 1.73; H12 -2.08 -4.65 1.65; C13 -0.05 -5.35 2.02; H14 -0.36 -6.37 2.25; C15 1.32 -4.95 1.93; H16 2.08 -5.70 2.15; C17 1.70 -3.53 2.29; H18 1.94 -3.52 3.38; H19 2.64 -3.24 1.79; Ru(s) -0.24 0.32 -0.13; Ru(s) 0.06 -2.41 -0.10; Ru(s) 0.37 -5.09 -0.08"}, "run_times": ["a search for a fragment's poses with the learned potential PET-MAD (99 atoms): 879 s on 16 vCPUs (AMD EPYC).", "relaxations with a learned potential, and not DFT (99 atoms): 20 s on one shared H100.", "rev-vdW-DF2 relaxation of a slab, 6 runs (80 to 99 atoms): 45 to 826 s each on 16 vCPUs (AMD EPYC, Intel Xeon).", "rev-vdW-DF2 single point on a slab, with a search for lower electronic states, 3 runs (80 to 99 atoms): 31 to 873 s each on 16 vCPUs (AMD EPYC, Intel Xeon).", "r²SCAN+rVV10 single point on a slab, with a search for lower electronic states, 2 runs (80 to 99 atoms): 170 to 724 s each on 16 vCPUs (AMD EPYC, Intel Xeon).", "optB88-vdW single point on a slab, with a search for lower electronic states, 2 runs (80 to 99 atoms): 45 to 241 s each on 16 vCPUs (AMD EPYC, Intel Xeon).", "RPBE single point on a slab, with a search for lower electronic states, 2 runs (80 to 99 atoms): 39 to 80 s each on 16 vCPUs (AMD EPYC).", "rev-vdW-DF2 force constants of an adsorbate by finite differences in the DFT code, 4 runs (99 atoms): 512 to 970 s each on 16 vCPUs (AMD EPYC, Intel Xeon)."]}